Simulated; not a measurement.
{"formula": "Hf3FeRh2", "space_group": "P4/mmm", "property": "magnetic ground state among collinear orders", "method": {"name": "r²SCAN", "program": "dft", "known_error": "On metals of V to Ni other than oxides and halides in our tests, it told rightly whether a magnet has a net moment or is an antiferromagnet in 82 of 96, made strong magnets' net moments 14% too large on average, and gave moments to 13 of 22 that have no magnetic order. Its competing phases and elements may have used any of our builds. Put on one zero, their energies agreed within 0.13 meV per atom in nine of ten, but about one magnetic run in fifty ended in another state."}, "notes": ["The moments are spins alone, and a site's is that within a sphere whose radius is about 0.4 of its atom's shortest bond.", "A label such as Hf2 counts that element's sites, in the structure's order.", "The values with spin–orbit coupling rest on a further run, with no atom moved and the spins started along c. All the others leave it out.", "The polarisation is averaged over about 0.1 eV.", "Moments that are too large can reverse the polarisation's sign, as they do in iron.", "r²SCAN puts the magnetic metals Cr, Fe and Co too low in energy beside many of their compounds, so one that has been made can seem unstable, most of all where that element is among its competing phases.", "In our tests r²SCAN made most magnetic metals' net moments too large, a few by over half. A weak moment can be several times too large, and even a large one may not be real."], "caution": "Some of these results are doubtful; see the notes after them.", "values": {"magnetic_order": "ferromagnetic", "kind_of_order_is_decided_in_this_method": true, "net_moment_μB_per_formula_unit": 1.13, "magnetisation_T": 0.13, "site_moments_μB": {"Hf2": -0.19, "Fe": 1.67, "Rh": 0.14}, "spin_polarisation_at_fermi_level_percent": 21, "with_spin_orbit": {"sizes_of_spin_moments_μB": {"Hf": {"from": 0.02, "to": 0.18}, "Fe": 1.67, "Rh": 0.24}, "net_spin_moment_μB_per_formula_unit": 1.41}, "without_it_on_the_same_k_points": {"sizes_of_spin_moments_μB": {"Hf": {"from": 0.02, "to": 0.18}, "Fe": 1.67, "Rh": 0.25}, "net_spin_moment_μB_per_formula_unit": 1.41}, "list_of_orders": [{"order": "parallel spins", "energy_meV_per_magnetic_atom": 0}, {"order": "spins opposed in none of the Fe–Fe pairs at 3.22 Å, none at 4.55 Å and half at 9.72 Å", "energy_meV_per_magnetic_atom": 11.1}, {"order": "spins opposed in none of the Fe–Fe pairs at 3.22 Å, none at 4.55 Å and all at 9.72 Å", "energy_meV_per_magnetic_atom": 22}, {"order": "spins opposed in half of the Fe–Fe pairs at 3.22 Å, all at 4.55 Å and none at 9.72 Å", "energy_meV_per_magnetic_atom": 86}, {"order": "spins opposed in all of the Fe–Fe pairs at 3.22 Å, none at 4.55 Å and none at 9.72 Å", "energy_meV_per_magnetic_atom": 156}]}, "structure": {"cell": {"a": 3.227, "c": 9.659}, "sites": [["Hf", "1a", 0, 0, 0], ["Hf", "2g", 0, 0, 0.3414], ["Fe", "1d", 0.5, 0.5, 0.5], ["Rh", "2h", 0.5, 0.5, 0.1641]], "relaxed_in": "r²SCAN", "starting_structure": "a calculated one from the Alexandria database"}, "ground_state": {"method": "r²SCAN", "program": "dft", "energy_above_hull_meV_per_atom": 33}, "notes_on_the_results": {"notes": ["By their coarse meshes of k-points, the list's energies can be several meV off.", "This is the lowest state found from 13 collinear starts. The list's distances and energies, per Fe, are from rougher runs with fewer k-points, on the structure relaxed from parallel spins. With the two compared states relaxed and with the full k-points, the best other state (spins opposed in none of the pairs at 3.22 Å, none at 4.55 Å and all at 9.72 Å) lies 11.4 meV per Fe higher. The list leaves out further states, from +102 up.", "The best other state, which lay at +22 meV per Fe in the rougher runs, has relaxed into a structure that differs from the ground state's by a strain of up to 1.6%. A start with parallel spins that is relaxed from there reaches no clearly lower form."]}}